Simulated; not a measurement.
{"formula": "Hf3ZrN", "space_group": "Cm", "property": "Bader charges", "method": {"name": "r²SCAN, with Bader's analysis of the density", "program": "our DFT code", "known_error": "In our tests on over 100 crystals, our DFT code's and VASP's mean charges of an element differed by 0.01 e in the median, and by about 0.3 e at most, in perchlorates, where our DFT code's match a calculation with all the electrons."}, "notes": ["Sites are numbered by element in the order of the structure's list, and are given only where an element's atoms differ by 0.05 e or more.", "A Bader charge is not an oxidation state: in a salt it's usually smaller, and in an alloy it also counts how the atoms share the space.", "Our own script averages the atoms' charges, and gives any maximum of the density on a bond between two like atoms of a non-metal or metalloid to those atoms.", "Electrons between the atoms, as in an electride, count as an atom's unless the density has a maximum there.", "The values leave out spin–orbit coupling."], "values": {"mean_charges_e": {"Hf": 0.51, "Zr": 0.44, "N": -1.98}, "charges_of_unlike_sites_e": {"Hf1": 0.05, "Hf2": 0.5, "Hf3": 0.6, "Hf4": 0.66, "Zr1": 0.6, "Zr2": 0.27}, "mean_basin_volumes_Å3": {"Hf": 20.6, "Zr": 21.0, "N": 11.3}}, "structure": {"cell": {"a": 10.359, "b": 6.42, "c": 5.659, "beta": 90.04}, "sites": [["Hf", "2a", 0, 0, 0], ["Hf", "2a", 0.2444, 0, 0.6499], ["Hf", "4b", 0.2459, 0.2452, 0.1738], ["Hf", "4b", 0.4952, 0.2498, 0.4786], ["Zr", "2a", 0.4918, 0, 0.9968], ["Zr", "2a", 0.7466, 0, 0.6806], ["N", "2a", 0.1145, 0, 0.3294], ["N", "2a", 0.3757, 0, 0.3321]], "relaxed_in": "r²SCAN", "starting_structure": "a calculated one from the Alexandria database"}, "ground_state": {"method": "r²SCAN", "program": "our DFT code", "energy_above_hull_meV_per_atom": 39, "magnetic_order": "none"}, "run_times": {"this_property": ["Our DFT code, r²SCAN single point with Bader charges (10 atoms, 504 k-points): 36 s on 16 vCPUs (AMD EPYC)."]}}